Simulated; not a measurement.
{"formula": "Mn3Cr2Si3O12", "space_group": "Ia-3d", "property": "magnetocrystalline anisotropy and orbital moments", "method": {"name": "r²SCAN with spin–orbit coupling, by second variation with a local stand-in for r²SCAN's exchange–correlation kernel in the spins' response", "program": "dft", "known_error": "We haven't tested its orbital moments against measurements."}, "notes": ["The crystal and its order are cubic, so to second order in the coupling no direction is favoured. The fourth-order constant that is left isn't calculated.", "Orbital moments are means over a site's atoms, within atomic spheres, in second variation, and positive where parallel to the atom's spin.", "The finest k-mesh has 27 points, with 425 empty bands and a smearing of 0.05 eV.", "The remaining notes are on the crystal's structure and ground state.", "In our tests on oxides, the gap in r²SCAN with a U missed measured ones by 0.5 eV on average, and was about as often too wide as too narrow.", "r²SCAN+U can choose the wrong magnetic order, or give one to a crystal that really has none."], "values": {"anisotropy_constant_MJ_per_m3": null, "spin_magnetisation_T": 1.2, "orbital_moments_μB": {"spins along a": {"Cr": -0.025}}}, "structure": {"cell": {"a": 11.782}, "sites": [["Mn", "24c", 0.125, 0, 0.25], ["Cr", "16a", 0, 0, 0], ["Si", "24d", 0.375, 0, 0.25], ["O", "96h", 0.036, 0.0509, 0.6558]], "relaxed_in": "r²SCAN+U (U = 1.7 eV on Mn and 1 eV on Cr)", "starting_structure": "a calculated one from the Materials Project"}, "ground_state": {"method": "r²SCAN+U", "program": "dft", "energy_above_hull_meV_per_atom": 14, "magnetic_order": "ferromagnetic"}, "notes_on_the_results": {"notes": ["Spin–orbit coupling is added to the collinear state by second variation. In r²SCAN the spin moments within atomic spheres are Mn 4.36, Cr 2.44, O 0.05 μB. This calculation leaves out the U, so its moments and gap differ from the ground state's. Without spin–orbit coupling, and on a rough k-mesh, the gap is about 2.6 eV."]}, "run_times": {"this_property": ["r²SCAN single point with force-theorem magnetic anisotropy (80 atoms, 3×3×3 k-mesh, spin-polarised): 2.6 min on 16 vCPUs (AMD EPYC)."]}}